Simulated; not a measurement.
{"material": "amorphous SiO₂/largely crystalline HfO₂ with an oxide layer of 50% Gd and 50% Ho", "family": "dipole layers between amorphous silica and largely crystalline hafnia", "design": {"dopant": "Ho", "codopant": "Gd", "share": 50}, "added_cations_1e14_per_cm2": {"Gd": 3.63, "Ho": 3.63}, "method": "Learned potentials made this structure. NEP89 quenched the two films, and PET-MAD relaxed them, and then, with every mass set to 25 u, melted the middle of the stack at 5000 K, held it at 3200 K for 4.5 ps, cooled it to 1400 K in 9 ps and then to 100 K, and relaxed it. r²SCAN in VASP at 420 eV (PAW, Γ point, dipole correction) then relaxed it for up to 12 steps, towards 0.12 eV/Å. Atoms tagged 0 stayed where the potentials put them, and those tagged 2 moved as one body. A threshold shift is the vacuum step of a blank, which is the same stack with a layer of HfO₂, less this stack's. The learned potential is poor for open 4f shells, so it melted Y in place of Gd, and only the DFT relaxation tells the two apart. There Gd is trivalent, with its 4f electrons held in the core, so their levels are left out of the gap. The learned potential is poor for open 4f shells, so it melted Y in place of Ho, and only the DFT relaxation tells the two apart. There Ho is trivalent, with its 4f electrons held in the core, so their levels are left out of the gap. Our DFT code has no PAW file of Eu, Gd or Yb with 4f in the core, so VASP calculated these cells. The undoped ones are our DFT code's.", "check_against_measurements": "This method missed its check: for six elements, differences between mean shifts were 0.32 V off, where 0.25 was allowed and predicting no change gives 0.44. That supports a large change's direction, and not its size. The other quantities are unchecked. Measured with Gd alone, in other stacks: about −0.35 V from a cap of unknown dose, though +0.11 V without the gate's silicon overlayer (Caraveo-Frescas et al., Applied Physics Letters, 2012). No measured shift was compared for Ho.", "limits": "There is no silicon channel, gate metal or fixed charge, and the layer was put at the interface by hand. The potentials have no explicit long-range electrostatics. PET-MAD's energies favour large dipoles more than r²SCAN's do, so it probably exaggerates differences between layers. The slab's free faces can set its gap. The melt's height is fixed by an assumed volume for each oxide, which the added thickness mostly repeats.", "note": "This is one small glass. Its step scatters from glass to glass by 0.6 to 1.2 V, depending on the layer, so only the mean of many is a prediction. A state's shares are of its weight inside VASP's PAW spheres, and another division would give other shares.", "caution": "Some of these results are doubtful; see the notes after them.", "zero_of_the_shifts": "The blank only adds HfO₂ to HfO₂, which should shift nothing, yet its vacuum step lies 0.26 ± 0.05 V from that of the stack with no layer, for an unknown cause. So the zero of these shifts is unsure by about that much, and those from the blank were mostly more negative than the measured ones.", "threshold_shift_of_all_cells_V": {"mean": -0.358, "standard_error": 0.07, "cells": 127, "mean_from_the_stack_with_no_layer": -0.099}, "r2SCAN": {"vacuum_step_hafnia_less_silica_eV": -1.847, "slab_gap_eV": 3.956, "highest_filled_state_shares": {"O": 0.95, "Si": 0.01, "Hf": 0.0, "Gd": 0.0, "Ho": 0.04}, "lowest_empty_state_shares": {"O": 0.14, "Si": 0.0, "Hf": 0.86, "Gd": 0.0, "Ho": 0.0}, "threshold_shift_V": 0.22, "largest_force_left_eV_per_angstrom": 0.22, "dopants": {"Gd": {"effective_coordination_number": 5.41, "oxygen_bond_angstrom": 2.3, "share_of_its_oxygens_on_Si": 0.33, "share_of_its_oxygens_on_Hf": 0.67}, "Ho": {"effective_coordination_number": 4.39, "oxygen_bond_angstrom": 2.178, "share_of_its_oxygens_on_Si": 0.65, "share_of_its_oxygens_on_Hf": 0.35}}, "Si_O_Si_bridges": 40, "oxygens_on_one_Si": 16, "O_O_bonds": 0}, "structure_from_the_learned_potentials": {"cell_angstrom": [10.5, 10.5, 29.0], "elements": "O O O Si O Si Si Si O O O O O O Si O Si Si O O O O O O Si O Si O O Si Si Si O Si O O O Si Si O O O O O O O O Si O O O Si O Si O O O O O O Si O Si O Si O Si O Si O Si O O O O O O O Hf O O O O O O Hf Hf Hf O Hf O Hf O O Hf O O O O O O O O O O Hf O O Hf O O O O Hf O Hf Hf O O O O Hf O Hf O O Hf O O O Hf Hf O O Hf Hf Hf Hf O Hf Hf O O Hf O O O O O Gd Gd O O Gd O Ho Gd O O O O Ho Ho Ho", "tags": "10100011111111100111100011000101010111110011101110101110000000100111000011211211212212221111122212121121122211221111222221211221111121222221222111111111111111111111", "positions_angstrom": [[2.749, 7.251, 9.442], [4.009, 0.845, 5.641], [10.304, 9.315, 14.715], [4.506, 9.771, 5.756], [3.148, 3.468, 6.108], [2.521, 4.906, 6.705], [3.073, 5.712, 9.548], [9.173, 2.983, 9.136], [4.657, 10.064, 12.205], [10.064, 2.714, 14.327], [1.29, 3.141, 12.264], [7.202, 9.086, 11.921], [1.839, 4.938, 10.325], [9.863, 7.355, 12.555], [6.952, 2.118, 10.874], [4.399, 2.02, 8.001], [7.486, 9.611, 5.948], [4.02, 1.664, 9.563], [1.664, 9.113, 12.536], [3.386, 0.215, 9.755], [7.083, 6.311, 10.75], [7.993, 0.663, 5.806], [10.472, 0.589, 6.191], [8.596, 8.468, 5.533], [5.696, 9.252, 11.315], [3.229, 6.367, 14.092], [9.773, 7.464, 6.089], [3.448, 8.718, 5.045], [9.188, 4.302, 8.219], [0.351, 8.338, 15.852], [3.411, 1.947, 6.704], [2.15, 5.83, 15.165], [0.634, 7.739, 5.2], [1.504, 3.386, 10.644], [2.069, 1.305, 7.362], [4.956, 7.8, 11.194], [9.658, 9.954, 12.035], [8.377, 9.831, 11.033], [1.124, 3.072, 13.865], [7.89, 3.192, 10.096], [2.666, 6.396, 5.997], [0.243, 10.16, 8.586], [8.707, 8.942, 9.718], [2.846, 2.633, 10.18], [9.488, 7.903, 16.733], [9.349, 5.873, 6.016], [5.874, 9.74, 9.76], [0.194, 8.619, 12.072], [0.537, 8.356, 10.382], [8.902, 1.745, 8.085], [5.425, 1.988, 10.363], [9.834, 4.478, 6.73], [4.545, 5.462, 10.234], [8.941, 3.614, 15.189], [0.106, 2.881, 9.939], [1.863, 9.152, 6.885], [10.144, 7.732, 7.666], [6.03, 9.548, 5.175], [9.42, 3.087, 5.925], [0.948, 4.583, 6.879], [9.185, 1.55, 6.484], [3.348, 5.159, 8.062], [5.656, 6.636, 10.162], [7.209, 9.273, 7.51], [2.166, 7.961, 5.771], [7.747, 2.487, 15.397], [10.161, 8.7, 9.021], [5.349, 4.494, 15.69], [1.078, 0.036, 7.246], [4.611, 9.432, 7.354], [5.838, 8.989, 8.308], [5.655, 7.423, 8.697], [1.935, 1.808, 14.488], [5.482, 5.869, 18.21], [1.665, 4.346, 23.903], [3.142, 2.661, 17.717], [5.628, 7.846, 20.352], [4.104, 0.837, 23.953], [9.651, 1.059, 18.67], [0.553, 6.104, 18.322], [1.7, 2.599, 21.946], [10.028, 0.887, 16.726], [1.664, 0.846, 23.899], [6.917, 7.84, 23.903], [0.655, 4.302, 20.234], [5.542, 4.34, 22.429], [0.294, 4.342, 22.427], [8.21, 6.089, 23.527], [3.113, 4.538, 19.424], [6.737, 2.489, 19.722], [5.079, 1.901, 14.52], [1.914, 6.122, 19.82], [0.984, 6.924, 15.369], [4.107, 4.339, 23.953], [5.542, 0.838, 22.43], [9.355, 0.842, 23.955], [7.259, 10.251, 15.663], [1.702, 9.59, 21.945], [7.744, 0.568, 19.019], [9.358, 4.341, 23.953], [0.496, 0.989, 20.319], [7.632, 8.103, 18.779], [9.673, 2.594, 22.137], [8.663, 2.906, 19.209], [6.921, 7.228, 14.456], [8.208, 9.588, 23.529], [9.678, 9.594, 22.139], [4.425, 2.588, 22.14], [6.429, 9.626, 19.668], [0.625, 2.625, 18.242], [6.952, 6.091, 21.944], [9.676, 6.091, 22.134], [0.398, 7.688, 20.358], [4.346, 4.348, 17.53], [6.014, 4.309, 20.325], [9.904, 4.359, 18.492], [8.207, 2.591, 23.53], [4.427, 9.588, 22.137], [6.953, 9.585, 21.946], [6.917, 4.343, 23.9], [1.666, 7.839, 23.897], [6.345, 3.415, 14.024], [1.703, 6.087, 21.941], [9.599, 7.592, 18.71], [3.716, 0.033, 15.942], [4.427, 6.088, 22.137], [0.291, 0.844, 22.43], [5.586, 0.889, 20.339], [2.491, 0.44, 18.846], [5.83, 2.792, 17.981], [1.475, 9.571, 19.85], [2.092, 2.661, 19.561], [9.358, 7.839, 23.95], [1.479, 9.106, 16.767], [0.294, 7.84, 22.425], [5.545, 7.838, 22.43], [2.958, 6.088, 23.525], [2.957, 2.59, 23.528], [4.107, 7.838, 23.954], [6.63, 6.18, 19.724], [2.958, 9.587, 23.527], [6.95, 2.589, 21.947], [6.914, 0.839, 23.9], [5.121, 6.225, 14.673], [8.234, 4.599, 14.138], [10.184, 9.567, 18.89], [9.497, 4.232, 16.547], [4.997, 7.689, 16.085], [2.953, 5.536, 16.571], [1.846, 1.072, 16.707], [7.097, 8.273, 16.362], [2.723, 7.953, 19.305], [8.567, 5.77, 19.165], [5.72, 1.075, 16.502], [6.973, 2.422, 12.447], [3.602, 0.506, 13.824], [9.06, 0.522, 14.784], [5.838, 5.113, 13.141], [1.482, 4.444, 14.613], [5.497, 9.723, 17.941], [7.846, 0.776, 10.657], [2.826, 8.918, 10.675], [7.925, 6.377, 12.726], [3.624, 8.674, 17.313]]}, "structure_after_r2SCAN": {"cell_angstrom": [10.5, 10.5, 29.0], "elements": "O O O Si O Si Si Si O O O O O O Si O Si Si O O O O O O Si O Si O O Si Si Si O Si O O O Si Si O O O O O O O O Si O O O Si O Si O O O O O O Si O Si O Si O Si O Si O Si O O O O O O O Hf O O O O O O Hf Hf Hf O Hf O Hf O O Hf O O O O O O O O O O Hf O O Hf O O O O Hf O Hf Hf O O O O Hf O Hf O O Hf O O O Hf Hf O O Hf Hf Hf Hf O Hf Hf O O Hf O O O O O Gd Gd O O Gd O Ho Gd O O O O Ho Ho Ho", "tags": "10100011111111100111100011000101010111110011101110101110000000100111000011211211212212221111122212121121122211221111222221211221111121222221222111111111111111111111", "positions_angstrom": [[2.775, 7.312, 9.397], [4.009, 0.845, 5.641], [10.261, 9.43, 14.481], [4.506, 9.771, 5.756], [3.148, 3.468, 6.108], [2.521, 4.906, 6.705], [3.06, 5.763, 9.518], [9.172, 2.981, 9.122], [4.64, 10.021, 12.184], [9.893, 2.755, 14.13], [1.186, 3.286, 12.156], [7.23, 9.119, 11.895], [1.782, 5.011, 10.232], [9.847, 7.456, 12.511], [6.963, 2.083, 10.834], [4.399, 2.02, 8.001], [7.486, 9.611, 5.948], [4.005, 1.709, 9.566], [1.687, 9.268, 12.498], [3.33, 0.279, 9.79], [7.119, 6.269, 10.646], [7.993, 0.663, 5.806], [10.472, 0.589, 6.191], [8.596, 8.468, 5.533], [5.704, 9.224, 11.32], [3.048, 6.288, 13.788], [9.773, 7.464, 6.089], [3.448, 8.718, 5.045], [9.188, 4.302, 8.219], [0.228, 8.425, 15.63], [3.411, 1.947, 6.704], [2.012, 5.879, 14.958], [0.634, 7.739, 5.2], [1.485, 3.454, 10.558], [2.069, 1.305, 7.362], [5.007, 7.75, 11.229], [9.652, 10.054, 11.951], [8.377, 9.838, 10.95], [0.961, 3.144, 13.73], [7.902, 3.19, 10.106], [2.666, 6.396, 5.997], [0.243, 10.16, 8.586], [8.724, 8.879, 9.701], [2.87, 2.723, 10.182], [9.35, 7.962, 16.453], [9.349, 5.873, 6.016], [5.825, 9.723, 9.765], [0.205, 8.727, 12.075], [0.581, 8.408, 10.393], [8.902, 1.745, 8.085], [5.423, 2.001, 10.358], [9.834, 4.478, 6.73], [4.514, 5.474, 10.221], [8.756, 3.641, 14.982], [0.126, 2.874, 9.86], [1.863, 9.152, 6.885], [10.144, 7.732, 7.666], [6.03, 9.548, 5.175], [9.42, 3.087, 5.925], [0.948, 4.583, 6.879], [9.185, 1.55, 6.484], [3.348, 5.159, 8.062], [5.662, 6.609, 10.138], [7.209, 9.273, 7.51], [2.166, 7.961, 5.771], [7.548, 2.541, 15.226], [10.191, 8.689, 9.018], [5.191, 4.571, 15.412], [1.078, 0.036, 7.246], [4.611, 9.432, 7.354], [5.838, 8.989, 8.308], [5.655, 7.423, 8.697], [1.786, 1.862, 14.273], [5.385, 5.969, 17.882], [1.562, 4.403, 23.561], [2.991, 2.754, 17.432], [5.496, 7.902, 20.036], [4.001, 0.894, 23.611], [9.472, 1.107, 18.368], [0.406, 6.15, 18.029], [1.597, 2.656, 21.604], [9.81, 0.933, 16.448], [1.561, 0.902, 23.557], [6.814, 7.897, 23.562], [0.538, 4.359, 19.927], [5.438, 4.397, 22.088], [0.19, 4.399, 22.085], [8.107, 6.146, 23.185], [2.991, 4.607, 19.141], [6.596, 2.549, 19.402], [4.879, 1.954, 14.269], [1.788, 6.194, 19.484], [0.917, 7.049, 15.136], [4.004, 4.396, 23.612], [5.438, 0.895, 22.088], [9.251, 0.898, 23.613], [7.076, 10.234, 15.335], [1.599, 9.647, 21.603], [7.549, 0.636, 18.643], [9.254, 4.398, 23.611], [0.349, 1.035, 20.006], [7.523, 8.166, 18.551], [9.57, 2.65, 21.795], [8.519, 2.954, 18.936], [6.797, 7.203, 14.192], [8.105, 9.645, 23.187], [9.575, 9.651, 21.798], [4.322, 2.645, 21.798], [6.287, 9.675, 19.357], [0.466, 2.667, 17.958], [6.848, 6.148, 21.602], [9.573, 6.148, 21.792], [0.285, 7.749, 20.036], [4.228, 4.418, 17.266], [5.893, 4.376, 19.998], [9.764, 4.406, 18.23], [8.104, 2.647, 23.188], [4.323, 9.644, 21.795], [6.85, 9.642, 21.604], [6.813, 4.4, 23.558], [1.563, 7.896, 23.555], [6.174, 3.424, 13.81], [1.599, 6.144, 21.599], [9.474, 7.646, 18.419], [3.542, 0.034, 15.666], [4.324, 6.145, 21.795], [0.187, 0.901, 22.088], [5.462, 0.94, 20.016], [2.374, 0.526, 18.586], [5.671, 2.879, 17.694], [1.339, 9.637, 19.509], [1.952, 2.733, 19.256], [9.255, 7.896, 23.608], [1.304, 9.178, 16.624], [0.19, 7.897, 22.083], [5.442, 7.895, 22.088], [2.854, 6.145, 23.184], [2.853, 2.647, 23.186], [4.003, 7.895, 23.612], [6.514, 6.248, 19.411], [2.855, 9.644, 23.186], [6.847, 2.646, 21.605], [6.81, 0.896, 23.558], [4.966, 6.241, 14.306], [8.077, 4.622, 13.914], [10.013, 9.63, 18.619], [9.312, 4.293, 16.318], [4.776, 7.738, 15.672], [2.831, 5.642, 16.364], [1.654, 1.139, 16.434], [6.889, 8.261, 16.118], [2.593, 8.009, 18.99], [8.428, 5.828, 18.838], [5.579, 1.091, 16.24], [7.023, 2.267, 12.428], [3.408, 0.531, 13.592], [8.845, 0.561, 14.416], [5.692, 5.054, 12.857], [1.255, 4.488, 14.551], [5.347, 9.67, 17.631], [7.824, 0.748, 10.499], [2.858, 8.951, 10.649], [7.954, 6.411, 12.584], [3.473, 8.684, 16.978]]}, "notes_on_the_results": {"known_limit": "Where our DFT code holds a lanthanide's 4f shell in the core, it uses pslibrary's PAW files with an added f projector. That projector was set by agreement with VASP, so a repeat in VASP isn't wholly independent. "}, "run_times": ["melt and quench of 2 cells with the learned potential PET-MAD, 64 runs (164 atoms): 2,110 to 5,670 s each on 4 vCPUs (AMD EPYC, Intel Xeon).", "r²SCAN relaxation in VASP, 128 runs (164 atoms): 1,532 to 10,243 s each on 16 vCPUs (AMD EPYC, Intel Xeon).", "HSE06 single point in VASP, 4 runs (164 atoms): 1,679 to 2,540 s each on 16 vCPUs (AMD EPYC, Intel Xeon)."]}